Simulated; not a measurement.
{"material": "amorphous SiO₂/largely crystalline HfO₂ with an oxide layer of 50% La and 50% W, at 10.9×10¹⁴ cations/cm²", "family": "thinner and thicker dipole layers between amorphous silica and largely crystalline hafnia", "design": {"dopant": "W", "codopant": "La", "share": 50, "cations": 12}, "added_cations_1e14_per_cm2": {"La": 5.44, "W": 5.44}, "method": "Learned potentials made this structure. NEP89 quenched the two films, and PET-MAD relaxed them, and then, with every mass set to 25 u, melted the middle of the stack at 5000 K, held it at 3200 K for 4.5 ps, cooled it to 1400 K in 9 ps and then to 100 K, and relaxed it. r²SCAN at 500 eV (PAW, Γ point, dipole correction) then relaxed it for up to 12 steps, towards 0.12 eV/Å. Atoms tagged 0 stayed where the potentials put them, and those tagged 2 moved as one body. The undoped stacks' and crystalline oxides' values were calculated beforehand in the DFT code, with the same PAW files. A threshold shift is the vacuum step of a blank, which is the same stack with a layer of HfO₂, less this stack's. The blank's layer has as many cations as this one. What HSE06 adds to the blank is taken from a blank with eight. No cell was tested for whether bonds still join the silica to the hafnia.", "check_against_measurements": "At this dose the method failed its check. With La, Al and Y, mean shifts from the blank were 0.37 V off, where predicting no shift gives 0.29, though the three came out in the measured order. From the stack with no layer, which wasn't the check's zero, they were 0.20 V off. The measured values were interpolated or scaled from other doses, and the other elements and quantities are unchecked at this one. Measured with La alone, in other stacks: −55 mV for each 10¹⁴/cm² (Suarez-Segovia et al., IEEE Electron Device Letters), and −0.35 V from a cap of unknown dose (Sato et al., VLSI Symposium 2008). No measured shift was compared for W.", "limits": "There is no silicon channel, gate metal or fixed charge, and the layer was put at the interface by hand. The potentials have no explicit long-range electrostatics. PET-MAD's energies favour large dipoles more than r²SCAN's do, so it probably exaggerates differences between layers. The slab's free faces can set its gap. The melt's height is fixed by an assumed volume for each oxide, which the added thickness mostly repeats.", "note": "This is one small glass. Its step scatters from glass to glass by 0.6 to 1.2 V, depending on the layer, so only the mean of many is a prediction. A state's shares are as the DFT code divides it among the atoms, and another division would give other shares.", "zero_of_the_shifts": "The blank only adds HfO₂ to HfO₂, which should shift nothing, yet its vacuum step lies 0.41 ± 0.05 V from that of the stack with no layer, for an unknown cause. So the zero of these shifts is unsure by about that much, and those from the blank were mostly more negative than the measured ones.", "threshold_shift_of_all_cells_V": {"mean": -0.725, "standard_error": 0.071, "cells": 125, "mean_from_the_stack_with_no_layer": -0.318}, "r2SCAN": {"vacuum_step_hafnia_less_silica_eV": -1.374, "slab_gap_eV": 3.094, "highest_filled_state_shares": {"Si": 0.0, "O": 0.95, "Hf": 0.04, "W": 0.01, "La": 0.0}, "lowest_empty_state_shares": {"Si": 0.0, "O": 0.37, "Hf": 0.06, "W": 0.57, "La": 0.0}, "threshold_shift_V": 0.669, "largest_force_left_eV_per_angstrom": 0.79, "dopants": {"La": {"effective_coordination_number": 5.15, "oxygen_bond_angstrom": 2.406, "share_of_its_oxygens_on_Si": 0.29, "share_of_its_oxygens_on_Hf": 0.21}, "W": {"effective_coordination_number": 4.16, "oxygen_bond_angstrom": 1.827, "share_of_its_oxygens_on_Si": 0.08, "share_of_its_oxygens_on_Hf": 0.42}}, "Si_O_Si_bridges": 44, "oxygens_on_one_Si": 8, "O_O_bonds": 0}, "structure_from_the_learned_potentials": {"cell_angstrom": [10.5, 10.5, 32.0], "elements": "Si Si O O Si O Si O O O O O Si O O O Si O O O O Si O O Si O O O O O Si O O O O O O Si O O Si O O O Si O O O O O O Si O Si O O O Si O Si Si O Si Si Si Si Si O Si O Si O O O O Hf O Hf O O Hf O O Hf Hf Hf O Hf Hf O Hf O O O O O O O O Hf Hf O O O Hf Hf O Hf O O O O O Hf O O Hf Hf O O O Hf O O O O O Hf O O O Hf Hf O O O O Hf Hf Hf O O O O W La O O W W O W La O O O O W O O O O O La O La W O La La O O O O O O O O O O O O O", "tags": "111011001010100101001111001110011000111011100111001000000111101000000110222122221111121121111222212122212212221121122211112111211122212211212121111111111111111111111111111111111111111", "positions_angstrom": [[0.67, 7.902, 10.568], [9.736, 3.873, 11.532], [9.644, 7.665, 10.003], [8.092, 8.083, 7.818], [0.159, 2.584, 9.092], [0.379, 8.969, 11.804], [3.524, 4.917, 7.844], [3.116, 3.634, 6.899], [1.734, 8.52, 9.494], [4.098, 6.416, 5.352], [4.248, 3.412, 11.532], [0.769, 2.7, 5.923], [2.919, 0.494, 12.404], [2.774, 8.664, 6.322], [2.64, 6.227, 7.485], [7.81, 1.6, 9.623], [5.498, 5.743, 5.984], [0.121, 3.791, 10.177], [1.29, 6.825, 5.396], [4.812, 10.078, 5.916], [4.385, 8.377, 10.169], [4.535, 4.708, 10.628], [1.274, 6.593, 11.24], [2.71, 10.337, 10.933], [6.309, 0.128, 6.11], [5.06, 5.32, 7.491], [8.63, 7.976, 12.794], [4.331, 6.079, 11.475], [3.488, 4.623, 9.413], [6.863, 2.955, 7.553], [2.055, 2.389, 6.879], [5.379, 1.835, 9.734], [4.489, 0.939, 12.236], [10.346, 6.828, 7.737], [1.585, 2.335, 8.437], [8.13, 5.674, 8.831], [9.697, 10.092, 13.905], [8.91, 1.207, 10.707], [6.489, 2.344, 12.325], [6.619, 6.899, 5.928], [1.469, 3.054, 13.483], [10.276, 1.187, 9.83], [6.688, 6.963, 10.738], [3.594, 10.123, 8.351], [2.75, 7.057, 6.091], [8.528, 4.972, 11.358], [6.11, 4.548, 10.192], [8.609, 10.32, 11.462], [6.418, 1.572, 5.351], [9.166, 7.465, 5.496], [9.101, 2.403, 11.794], [3.431, 10.082, 6.745], [10.021, 4.987, 5.986], [7.791, 7.989, 6.211], [2.642, 0.963, 6.381], [6.151, 4.342, 5.377], [6.517, 0.387, 7.695], [5.209, 7.489, 11.274], [2.786, 10.079, 13.739], [3.131, 9.342, 9.724], [5.178, 2.094, 11.343], [9.66, 3.036, 7.906], [7.388, 5.541, 10.302], [9.029, 7.041, 8.658], [10.364, 6.546, 6.126], [6.956, 3.012, 5.92], [6.589, 1.735, 8.581], [8.534, 3.008, 5.524], [9.867, 3.431, 6.331], [8.072, 2.514, 14.755], [9.468, 9.401, 12.49], [7.341, 9.453, 5.658], [5.998, 7.386, 26.643], [8.391, 9.135, 24.636], [3.191, 0.385, 26.59], [9.164, 1.937, 18.768], [5.669, 2.136, 24.832], [9.808, 0.382, 25.121], [5.998, 0.386, 26.643], [3.141, 9.136, 24.634], [0.412, 7.381, 21.388], [7.89, 0.217, 19.121], [1.649, 5.568, 20.681], [3.056, 2.273, 22.573], [0.315, 3.82, 21.346], [7.142, 9.135, 26.22], [9.743, 5.628, 21.097], [7.944, 2.026, 22.528], [4.556, 7.386, 25.116], [6.953, 3.921, 22.293], [3.352, 9.154, 22.233], [2.718, 6.535, 18.153], [9.568, 0.371, 22.965], [5.669, 5.635, 24.831], [3.14, 2.136, 24.634], [0.749, 0.382, 26.646], [3.14, 5.639, 24.634], [0.21, 3.619, 19.307], [8.439, 3.886, 26.595], [8.26, 5.631, 22.481], [1.894, 5.632, 26.221], [5.998, 3.886, 26.645], [0.419, 9.134, 24.833], [3.934, 2.729, 20.769], [7.143, 5.635, 26.221], [1.894, 2.133, 26.221], [1.368, 1.89, 21.542], [7.143, 2.134, 26.222], [0.748, 3.883, 26.649], [3.189, 3.885, 26.589], [8.044, 7.98, 18.708], [9.617, 7.368, 22.974], [8.39, 2.136, 24.637], [5.798, 7.243, 21.294], [1.552, 9.435, 21.442], [3.19, 7.386, 26.592], [9.806, 7.383, 25.121], [4.557, 3.886, 25.117], [7.072, 7.298, 22.887], [9.473, 3.841, 22.956], [7.224, 6.012, 20.674], [3.044, 5.604, 22.417], [0.418, 5.633, 24.834], [7.59, 7.976, 15.522], [0.251, 7.69, 19.279], [6.671, 9.02, 21.017], [0.418, 2.134, 24.836], [0.922, 5.438, 18.563], [4.382, 3.797, 23.002], [10.438, 0.215, 19.291], [0.75, 7.383, 26.646], [1.895, 9.132, 26.22], [9.806, 3.883, 25.122], [8.215, 3.404, 17.877], [8.439, 7.386, 26.596], [8.44, 0.384, 26.594], [3.837, 0.433, 23.021], [8.012, 9.153, 22.566], [4.558, 0.387, 25.118], [0.154, 0.347, 21.273], [5.669, 9.136, 24.83], [7.043, 0.342, 22.926], [8.39, 5.637, 24.636], [2.5, 4.2, 14.002], [5.502, 3.602, 20.968], [7.57, 5.616, 18.393], [5.295, 6.587, 17.548], [8.508, 5.509, 14.539], [4.106, 7.742, 18.276], [8.8, 7.238, 14.489], [9.442, 9.031, 21.004], [9.459, 9.0, 18.845], [4.76, 8.859, 14.747], [10.063, 1.628, 17.027], [4.447, 10.279, 20.692], [5.273, 8.221, 12.683], [9.886, 9.252, 17.157], [6.461, 2.156, 14.208], [6.439, 1.903, 20.945], [0.307, 4.095, 12.767], [5.567, 9.099, 18.571], [0.054, 7.399, 14.851], [3.493, 8.869, 17.038], [3.674, 4.891, 16.121], [5.896, 4.037, 19.328], [9.827, 3.752, 16.048], [5.892, 0.085, 19.609], [5.316, 1.263, 18.505], [0.576, 0.111, 15.554], [1.896, 6.399, 13.34], [3.589, 6.76, 14.872], [9.745, 5.704, 17.579], [1.605, 4.463, 16.959], [4.665, 5.416, 21.163], [1.826, 4.017, 22.729], [0.775, 2.322, 14.729], [2.012, 1.868, 12.502], [4.0, 7.839, 20.165], [1.996, 7.319, 22.592], [5.365, 3.304, 14.986], [4.446, 7.482, 22.87], [9.296, 2.115, 20.94], [6.049, 0.529, 14.738]]}, "structure_after_r2SCAN": {"cell_angstrom": [10.5, 10.5, 32.0], "elements": "Si Si O O Si O Si O O O O O Si O O O Si O O O O Si O O Si O O O O O Si O O O O O O Si O O Si O O O Si O O O O O O Si O Si O O O Si O Si Si O Si Si Si Si Si O Si O Si O O O O Hf O Hf O O Hf O O Hf Hf Hf O Hf Hf O Hf O O O O O O O O Hf Hf O O O Hf Hf O Hf O O O O O Hf O O Hf Hf O O O Hf O O O O O Hf O O O Hf Hf O O O O Hf Hf Hf O O O O W La O O W W O W La O O O O W O O O O O La O La W O La La O O O O O O O O O O O O O", "tags": "111011001010100101001111001110011000111011100111001000000111101000000110222122221111121121111222212122212212221121122211112111211122212211212121111111111111111111111111111111111111111", "positions_angstrom": [[0.648, 7.858, 10.527], [9.705, 3.855, 11.518], [9.615, 7.697, 9.994], [8.092, 8.083, 7.818], [0.16, 2.586, 9.093], [0.418, 8.8, 11.872], [3.524, 4.917, 7.844], [3.116, 3.634, 6.899], [1.672, 8.525, 9.44], [4.098, 6.416, 5.352], [4.226, 3.442, 11.487], [0.769, 2.7, 5.923], [2.901, 0.54, 12.293], [2.774, 8.664, 6.322], [2.64, 6.227, 7.485], [7.768, 1.533, 9.651], [5.498, 5.743, 5.984], [0.125, 3.779, 10.189], [1.29, 6.825, 5.396], [4.812, 10.078, 5.916], [4.344, 8.329, 10.08], [4.524, 4.765, 10.629], [1.26, 6.519, 11.104], [2.68, 10.304, 10.882], [6.309, 0.128, 6.11], [5.06, 5.32, 7.491], [8.657, 8.275, 13.235], [4.365, 6.127, 11.492], [3.473, 4.686, 9.419], [6.863, 2.955, 7.553], [2.055, 2.389, 6.879], [5.324, 1.89, 9.632], [4.466, 0.985, 12.129], [10.346, 6.828, 7.737], [1.585, 2.335, 8.437], [8.13, 5.674, 8.831], [10.076, 10.459, 13.736], [8.913, 1.163, 10.703], [6.482, 2.358, 12.158], [6.619, 6.899, 5.928], [1.58, 3.111, 13.364], [10.263, 1.184, 9.801], [6.704, 7.01, 10.707], [3.594, 10.123, 8.351], [2.75, 7.057, 6.091], [8.505, 4.955, 11.329], [6.088, 4.585, 10.17], [8.7, 10.264, 11.463], [6.418, 1.572, 5.351], [9.166, 7.465, 5.496], [9.072, 2.386, 11.762], [3.431, 10.082, 6.745], [10.021, 4.987, 5.986], [7.791, 7.989, 6.211], [2.642, 0.963, 6.381], [6.151, 4.342, 5.377], [6.517, 0.387, 7.695], [5.217, 7.536, 11.223], [2.832, 10.131, 13.623], [3.091, 9.305, 9.681], [5.146, 2.137, 11.233], [9.66, 3.036, 7.906], [7.374, 5.563, 10.294], [9.029, 7.041, 8.658], [10.364, 6.546, 6.126], [6.956, 3.012, 5.92], [6.589, 1.735, 8.581], [8.534, 3.008, 5.524], [9.867, 3.431, 6.331], [8.013, 2.612, 14.502], [9.617, 9.491, 12.573], [7.341, 9.453, 5.658], [5.565, 7.71, 25.935], [7.957, 9.459, 23.928], [2.757, 0.709, 25.883], [8.746, 2.223, 18.137], [5.236, 2.46, 24.124], [9.374, 0.706, 24.414], [5.564, 0.71, 25.936], [2.708, 9.46, 23.926], [-0.01, 7.727, 20.743], [7.538, 0.494, 18.436], [1.202, 5.922, 20.055], [2.722, 2.59, 21.829], [-0.066, 4.158, 20.651], [6.708, 9.459, 25.513], [9.287, 5.965, 20.346], [7.539, 2.415, 21.816], [4.123, 7.709, 24.409], [6.517, 4.251, 21.609], [2.909, 9.412, 21.612], [2.23, 7.026, 17.775], [9.119, 0.723, 22.285], [5.236, 5.959, 24.123], [2.707, 2.46, 23.926], [0.315, 0.706, 25.939], [2.707, 5.962, 23.927], [-0.174, 4.026, 18.598], [8.005, 4.21, 25.888], [7.849, 5.953, 21.76], [1.46, 5.956, 25.514], [5.564, 4.21, 25.937], [-0.015, 9.458, 24.126], [3.604, 3.171, 20.032], [6.71, 5.958, 25.514], [1.46, 2.457, 25.514], [1.033, 2.207, 20.805], [6.709, 2.458, 25.514], [0.315, 4.207, 25.942], [2.755, 4.209, 25.882], [7.536, 8.25, 18.341], [9.211, 7.635, 22.298], [7.957, 2.46, 23.929], [5.399, 7.586, 20.598], [1.124, 9.742, 20.831], [2.757, 7.71, 25.885], [9.372, 7.707, 24.414], [4.124, 4.21, 24.41], [6.679, 7.634, 22.132], [9.06, 4.174, 22.241], [6.688, 6.17, 19.999], [2.625, 5.91, 21.743], [-0.015, 5.957, 24.127], [7.379, 7.584, 15.606], [-0.228, 8.048, 18.66], [6.124, 9.432, 20.4], [-0.016, 2.458, 24.129], [0.51, 5.883, 17.926], [3.955, 4.167, 22.315], [10.086, 0.439, 18.674], [0.316, 7.707, 25.938], [1.461, 9.456, 25.513], [9.372, 4.207, 24.415], [7.914, 3.714, 17.247], [8.006, 7.71, 25.888], [8.006, 0.708, 25.886], [3.44, 0.731, 22.325], [7.536, 9.555, 21.886], [4.124, 0.711, 24.411], [-0.224, 0.681, 20.64], [5.235, 9.46, 24.123], [6.59, 0.769, 22.188], [7.957, 5.961, 23.929], [2.602, 4.322, 13.716], [5.148, 4.074, 20.134], [7.217, 5.949, 17.626], [4.834, 7.031, 17.235], [8.716, 5.598, 14.13], [3.588, 8.202, 17.819], [8.931, 7.235, 14.749], [8.995, 9.392, 20.409], [8.9, 9.353, 18.248], [4.719, 8.962, 14.601], [9.831, 1.809, 16.58], [3.975, 10.894, 19.917], [5.296, 8.39, 12.554], [9.286, 9.42, 16.527], [6.395, 2.226, 14.029], [6.117, 2.355, 20.088], [0.247, 4.034, 12.801], [5.143, 9.515, 17.924], [0.236, 7.586, 14.856], [2.927, 9.326, 16.573], [3.66, 4.944, 15.897], [5.365, 4.41, 18.424], [9.836, 3.839, 15.542], [5.433, 0.549, 18.918], [4.949, 1.661, 17.715], [0.768, 0.199, 15.553], [1.838, 6.55, 13.255], [3.609, 6.858, 14.688], [9.448, 6.108, 16.68], [1.43, 4.89, 16.493], [4.19, 5.793, 20.403], [1.433, 4.303, 22.023], [1.14, 2.395, 14.735], [2.006, 1.91, 12.35], [3.533, 8.391, 19.705], [1.584, 7.649, 21.957], [5.336, 3.437, 14.762], [4.055, 7.76, 22.205], [8.95, 2.44, 20.257], [6.001, 0.626, 14.657]]}, "run_times": ["melt and quench of 2 cells with the learned potential PET-MAD, 64 runs (183 atoms): 2,870 to 6,989 s each on 4 vCPUs (AMD EPYC, Intel Xeon).", "r²SCAN relaxation, 127 runs (183 atoms): 169 to 1,057 s each on 16 vCPUs (AMD EPYC, Intel Xeon).", "HSE06 single point, 3 runs (183 atoms): 567 to 1,254 s each on 16 vCPUs (AMD EPYC, Intel Xeon)."]}